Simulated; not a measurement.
{"formula": "Na2Sn3Te6", "space_group": "C2/m", "property": "optical response and colour of a metal", "method": {"name": "r²SCAN+rVV10", "program": "dft", "known_error": "In our tests on 21 metals, its reflectance near 633 nm missed the measured one by 4 percentage points in the median, but by 19 to 28 in copper, TiN and AuAl₂, and in an earlier test by 38 in VN."}, "notes": ["The spectrum is that of independent particles, without local fields or spin–orbit coupling. The free electrons' damping isn't calculated, but taken as 0.1 eV. The transitions between bands are smeared by 0.1 eV, and their lifetimes, which would smooth peaks and dips, are left out.", "A reflectance is a flat surface's at normal incidence, and the colour is that of its mirror reflection in daylight. They and ε are means over polarisations. The film is free-standing and has that mean ε, and the sunlight is AM1.5G. The sphere is far smaller than the wavelength, and a value for a range is a mean over photon energy. The dip is the lowest clear local minimum from 390 to 750 nm, and its place is only rough.", "The lowest plasmon is taken as the first energy at which ε₁ rises through zero with an ε₂ under 2, or under 5 if that zero is sharp. The strongest peak of energy loss can lie far higher. Over 8 eV ε₁ often grazes zero, so the plasmon can be many eV wide, and another zero could have counted. Its energy hasn't been tested against measurement."], "values": {"unscreened_plasma_energy_of_free_electrons_eV": 3.11, "least_unscreened_plasma_energy_over_polarisations_eV": 1.85, "polarisation_of_plasmon_and_onset": "in the direction in which the crystal conducts best", "lowest_plasmon_eV": 14.47, "interband_onset_eV": null, "reflectance_percent": {"450 nm": 33, "550 nm": 32, "633 nm": 32, "650 nm": 32}, "permittivity_at_633_nm": {"ε1": 9.1, "ε2": 6.6}, "dip_in_reflectance": {"wavelength_nm": 440, "reflectance_percent": 32}, "interband_ε2": {"0.5 eV": 0.41, "0.75 eV": 0.48, "1 eV": 1.6, "1.25 eV": 2.5, "1.5 eV": 3.9, "2 eV": 6.5, "3 eV": 9.3, "5 eV": 9.3}, "colour_CIELAB": {"L*": 64, "a*": -1, "b*": -3, "C*": 3}, "sunlight_absorbed_by_an_opaque_piece_percent": 65, "daylight_through_a_10_nm_film_percent": 47, "width_of_hyperbolic_range_eV": 0.24, "absorption_of_a_small_sphere_in_water_um2_per_um3": {"400 to 700 nm": 8.7, "700 to 1350 nm": 4.9}, "mean_interband_ε2_from_800_to_2500_nm": 1.7}, "structure": {"cell": {"a": 7.337, "b": 12.658, "c": 7.977, "beta": 107.97}, "sites": [["Na", "4g", 0, 0.1648, 0], ["Sn", "2c", 0, 0, 0.5], ["Sn", "4h", 0, 0.3282, 0.5], ["Te", "4i", 0.2593, 0, 0.2733], ["Te", "8j", 0.2462, 0.1649, 0.7323]], "relaxed_in": "r²SCAN+rVV10", "starting_structure": "a calculated one from the Alexandria database"}, "ground_state": {"method": "r²SCAN+rVV10", "program": "dft", "energy_above_hull_meV_per_atom": 34, "magnetic_order": "none"}, "notes_on_the_results": {"notes": ["The free electrons' plasma energy is 3.11 eV (3.6 along a, 3.6 along b and 1.8 perpendicular to the ab plane). The plasmon is given for light polarised in the direction in which the crystal conducts best. That polarisation's ε₁ first rises through zero at 0.96 eV, but with an ε₂ of 3.4 that is too damped to count as a plasmon. With such a loss a zero counts only if its width is under a fifth of its energy, and this one's width is 0.23 eV, which depends on the assumed damping. The lowest zero that is sharp, or has little loss, is the plasmon at 14.47 eV.", "Up to 8 eV, the mean ε₂ of the transitions between bands has a local peak of 17 at 4.3 eV. For light polarised in the direction in which the crystal conducts best, the ε₂ of the transitions between bands is already over 1 at 0.3 eV, the lowest energy that is looked at, so no onset is given. But it falls under 1 higher up. Counting only energies below 5 eV, it stays there longest from 0.36 eV, and that stretch ends at 0.81 eV. A clear window, in which it stays under 1 just above the plasmon, is looked for only where the plasmon lies under 5 eV.", "At 633 nm, depending on the polarisation, the reflectance runs from 30 to 33%, a contrast of 3 points.", "Between 0.5 and 5 eV, a small sphere of it in water absorbs with its most prominent peak at 0.87 eV, where its cross-section for each volume is 18 μm² per μm³ and ε is −3.3 + 3.3i for the polarisation that absorbs most. By 5 eV that cross-section has risen further, to 54. The sphere's plasmon needs ε₁ near −3.5 and a small ε₂.", "From 0.62 eV to 0.86 eV the crystal is hyperbolic: ε₁ is negative for one polarisation and positive for another, and in both larger in size than ε₂. The loss matters least at 0.70 eV, where ε is −13 + 4.1i along a and 3.5 + 1.0i perpendicular to the ab plane. Its lower end is set by the positive ε₁, and just beyond it ε is 1.2 + 1.5i perpendicular to the ab plane. Its upper end is set by the negative ε₁, and just beyond it ε is −3.3 + 3.3i along a."]}, "run_times": {"this_property": ["r²SCAN+rVV10 single point with independent-particle optics (11 atoms, 180 k-points, 175 bands, k·p interpolation between the k-points): 1.9 min on 16 vCPUs (Intel Xeon)."]}}